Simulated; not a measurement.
{"formula": "La4AsP3", "space_group": "Cmmm", "property": "electric field gradients and quadrupole couplings", "method": {"name": "r²SCAN+rVV10", "program": "dft", "known_error": "In our tests on 74 crystals, 83 quadrupole couplings of various elements lay typically 10% from the measured ones, and within 25% four times in five, though small ones can be far off."}, "notes": ["The gradients are for atoms at rest. Vzz is the tensor's principal value of largest size. A coupling is the size of eQVzz/h, for the isotope's tabulated quadrupole moment Q (Stone, IAEA, INDC(NDS)-0833, 2021). A site's number counts its element's sites in the structure's order."], "caution": "The crystal's structure or ground state is in some doubt; see the notes after the results.", "values": {"sites": {"La1": {"Vzz_1e21_V_per_m2": 0.09, "asymmetry": 0.48, "isotope": "139La", "quadrupole_coupling_size_MHz": 0.459, "highest_NQR_line_MHz": 0.096}, "La2": {"Vzz_1e21_V_per_m2": -0.12, "asymmetry": 0.07, "isotope": "139La", "quadrupole_coupling_size_MHz": 0.609, "highest_NQR_line_MHz": 0.13}, "As": {"Vzz_1e21_V_per_m2": 0.12, "asymmetry": 0.12, "Vzz_axis": "along a", "isotope": "75As", "quadrupole_coupling_size_MHz": 0.879, "highest_NQR_line_MHz": 0.44}, "P1": {"Vzz_1e21_V_per_m2": 0.06, "asymmetry": 0.3}, "P2": {"Vzz_1e21_V_per_m2": 0.07, "asymmetry": 0.66}}}, "structure": {"cell": {"a": 8.602, "b": 12.162, "c": 4.3}, "sites": [["La", "4g", 0.2466, 0, 0], ["La", "4j", 0, 0.2483, 0.5], ["As", "2c", 0.5, 0, 0.5], ["P", "2d", 0, 0, 0.5], ["P", "4e", 0.25, 0.25, 0]], "relaxed_in": "r²SCAN+rVV10", "starting_structure": "a calculated one from the Alexandria database"}, "ground_state": {"method": "r²SCAN+rVV10", "program": "dft", "energy_above_hull_meV_per_atom": 3, "magnetic_order": "none"}, "notes_on_the_results": {"notes": ["By Löwdin's projections, As's p orbital along the axis of Vzz holds 1.32 electrons, and the two across it 1.32 each on average. These counts move charge from anions to cations, so they compare only between sites with like neighbours, and to about 0.03 electron. In our tests an imbalance of under 0.2 electron followed the gradient poorly.", "At La1, La2, P1 and P2, a coarser mesh of k-points may change the gradient by up to a quarter, or by 0.04 × 10²¹ V/m² where it is small.", "The remaining notes are on the crystal's structure and ground state.", "The ground state's bands, in r²SCAN+rVV10, touch or overlap only slightly, and that functional can close a real gap."]}, "run_times": {"this_property": ["r²SCAN+rVV10 single point with electric field gradients, 2 runs (8 atoms): 12 s (864 k-points) and 19 s (1,920 k-points) on 16 vCPUs (AMD EPYC).", "r²SCAN+rVV10 single point (8 atoms, 384 k-points): 25 s on 4 vCPUs (AMD EPYC).", "Together these used 9.9 vCPU-minutes."]}}